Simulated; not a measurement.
{"property": "capture of carriers at a defect's level", "host": "wurtzite AlN", "formula": "AlN", "space_group": "P6_3mc", "defect": "B on a site of Al next to Ge on a site of Al", "symbol": "B_Al–Ge_Al", "level": "(0/-1)", "method": "Every value is calculated by DFT, and not measured, in our plane-wave PAW DFT code. Each is under its method's name: the screened hybrid HSE06; DD-r²SCAN, which is r²SCAN with a share of 1/ε∞ = 0.236 of unscreened exact exchange; the middle-range hybrid HISS; or plain r²SCAN, whose gap is too narrow. The cell has 160 sites, on r²SCAN's lattice, with one mean-value k-point and smooth cutoffs centred on 480 eV (HSE06 and HISS) and 510 eV (DD-r²SCAN and r²SCAN). Each charge's start came from a search of many sites, shapes and spins in r²SCAN and HSE06, on an earlier build. HSE06 relaxed those starts. To find two states that a downhill path joins, one charge's structure is then given the other charge and relaxed. Each method relaxed both states at those spins, and followed each along the line through the minima, with closed shells kept unpolarised. Lower electronic states were searched for at both minima's structures, and not at the other points. The points take a looser SCF tolerance than the default, which moved a test's energy by under 0.2 meV. Where the carrier leaves its orbital on the defect, the difference of the two curves is extended as a straight line. Levels have Kumagai and Oba's correction (Phys. Rev. B 89, 195205), and count from that method's own band edges. The ions beyond the cell are added, as a second vibration that a point charge displaces, to the relaxation energies, Huang–Rhys factors, light, barriers and cross-sections. Cross-sections follow Alkauskas, Yan and Van de Walle (Phys. Rev. B 90, 075202), on each method's anharmonic curves. All take HSE06's electron–phonon coupling with the bands within 26 meV of the edge, uncorrected for the cell's charge, and a point charge's Sommerfeld factor at HSE06's harmonic mean mass. That analysis is by our own code. There is no spin–orbit coupling, dispersion term, vibrational entropy or narrowing of the gap by vibrations.", "lab_check": {"result": "This kind missed most of the marks that were set before it was compared with measurements. Only its levels passed. The figures are HSE06's, mostly for Si, Ge and GaN, and no gate oxide or silicon nitride was checked.", "levels": "Passed in HSE06 and DD-r²SCAN, and missed in the other two. 55 of 57 were found, and missed by 0.13 eV on average (10% of the gap), and by up to 0.67. DD-r²SCAN's missed by 0.13, HISS's by 0.18 and r²SCAN's by 0.28. Differences within a host missed by 0.14 eV, which is 90% of their mean size, though those over 0.2 eV had the right sign in 93% of pairs. The only three in oxides (Ga₂O₃ and ZnO) were all about 0.4 eV too shallow (34 to 71% of their depth). HSE06's gaps of GaN and AlN are 8% too narrow, and the other hybrids' 5 to 16% too wide. Oxides' gaps may be further off.", "relaxation_energies": "Missed. 20 were too large by 0.17 eV on average (53% of the measured mean), as an offset and not a factor, and the other hybrids' were larger still. In GaN about 0.07 eV of that comes from how the measured ones are defined. Changes within a host were good to 28%, and those over 0.1 eV had the right sign in 96% of pairs. Ten phonon energies were 37% too low, largely as they leave out the ions beyond the cell.", "light": "Missed. All 16 energies were too low, by 0.45 eV on average (17%; DD-r²SCAN's missed by 12% and HISS's by 11%) and by up to 1.3 in ZnO, though changes over 0.2 eV within a host all had the right sign. Ten widths in GaN were within 11% on average, but their order was unreliable.", "cross_sections": "Missed badly. 30 of 44 got a value. The 16 that release under three times their relaxation energy were off by a median factor of 10, and by up to 10⁵. The other 14 were off by a median factor of about 6,000, and by up to 10¹⁰ or more, nearly all too low, as were all 7 at attractive centres.", "barriers": "Missed. The cross-sections' own had a value for only 11, which missed by 0.02 eV on average, or as much as their size. Of the 16 classical barriers on the curves, 8 were under 0.1 eV, and the rest were 0.12 to 2.3 eV. So a high barrier or a small cross-section here doesn't show that the real capture is slow."}, "known_error": "A random sample, of 69 levels of 25 defects, was repeated in HSE06 in a cell about twice as large, at one k-point. In gaps over 2 eV the levels moved by 0.3% of the gap on average, the relaxation energies by 1.5% of their mean and the barriers by 5% of theirs. In narrower gaps those were 1.3%, 7% and 27%, the last mostly in a few cases. Cross-sections typically moved under twofold, but at worst by over 10⁵ (in Ge). By the later, fuller set of those repeats, about one in nine distances between the minima, and one in seven Huang–Rhys factors, moved by 10% or more. Searching 26 crossings in all coordinates changed their barriers by about 20% of their mean, and lowered 5 by over 0.1 eV. In a small cell, VASP's HSE06 repeated 172 sums of the two relaxation energies to 0.3% of their mean in the wider gaps, and to 0.5% in the narrower. In one more it ended in another electronic state, and was 55% higher. A barrier that rests on an extended curve is rough. Searching 61 defects again, with three times the random moves, found a lower state at 7 of their 183 stable charges (4%).", "definitions": "Q is the mass-weighted distance along the straight line from the higher charge's minimum (x = 0) to the lower's (x = 1). A charge's relaxation energy is its energy at the other's structure above its own minimum. Its phonon energy is from the cell's curvature along Q about that minimum, and its Huang–Rhys factor counts the phonons in its relaxation. A barrier on the curves is the least classical energy at which the two states meet, with the carrier at its band's edge. Tunnelling or a crossing off the line can make a real activation energy far lower, and a repulsive centre's field adds to it. Marcus's is (released − λ)²/4λ, for the mean relaxation energy λ, where the two are within twofold. A capture is inverted if it releases more than the final charge's relaxation energy. Light's energies are vertical ones, between the level and that band's edge. They're given where they lie in the gap and both charges keep the carrier on the defect, and don't show that it glows. A width is at half height, for a Gaussian. It takes one vibration along the line for all those in the cell, and so is narrower than they would give wherever soft and stiff ones both take part. A cross-section is for direct capture by many phonons alone, into one final structure, and is the coefficient over √(3kT/m), with the density-of-states mass. It leaves out capture through excited or hydrogen-like states, other vibrations, Auger capture and light, so a real one can be far larger. The carrier is taken to be in its band, though many oxides trap holes by themselves. A host's atom between the sites, with an empty site beside it, has sometimes just swung aside by about 1 Å, with its bonds whole. A small v is a vacancy.", "notes_with_values_in_HSE06_unless_they_name_another_method": ["Some of these results are doubtful; see the notes after them."], "band_gap_eV": {"HSE06": 5.59, "DD-r²SCAN": 6.65, "HISS": 6.62, "r²SCAN": 4.91}, "level_above_valence_band_eV": {"HSE06": 4.63, "DD-r²SCAN": 5.11, "HISS": 5.03, "r²SCAN": 4.08}, "distance_between_the_minima_u½Å": {"HSE06": 2.12, "DD-r²SCAN": 3.77, "HISS": 3.89, "r²SCAN": 2.07}, "longest_move_of_an_atom_Å": {"HSE06": 0.3, "DD-r²SCAN": 0.53, "HISS": 0.54, "r²SCAN": 0.26}, "part_of_each_relaxation_energy_from_ions_beyond_the_cell_eV": 0.2, "states": [{"charge": 0, "net_spin_μB": 1, "structure_in_HSE06": "One Ge lies on a 4-fold site of Al, with 4 N at 1.95 to 2.08 Å. One B lies on a 4-fold site of Al, with 4 N at 1.58 to 1.69 Å. Those two atoms are 3.14 Å apart.", "relaxation_energy_eV": {"HSE06": 1.15, "DD-r²SCAN": 1.5, "HISS": 1.53, "r²SCAN": 1.11}, "phonon_energy_meV": {"HSE06": 44, "DD-r²SCAN": 48, "HISS": 49, "r²SCAN": 43}, "Huang_Rhys_factor": {"HSE06": 23.0, "DD-r²SCAN": 29.0, "HISS": 29.0, "r²SCAN": 23.0}}, {"charge": -1, "net_spin_μB": 0, "structure_in_HSE06": "One Ge lies on a 4-fold site of Al, with 4 N at 2.03 to 2.40 Å. One B lies on a 4-fold site of Al, with 4 N at 1.49 to 1.81 Å. Those two atoms are 3.26 Å apart.", "relaxation_energy_eV": {"HSE06": 1.09, "DD-r²SCAN": 1.33, "HISS": 1.44, "r²SCAN": 1.05}, "phonon_energy_meV": {"HSE06": 43, "DD-r²SCAN": 36, "HISS": 36, "r²SCAN": 43}, "Huang_Rhys_factor": {"HSE06": 23.0, "DD-r²SCAN": 33.0, "HISS": 36.0, "r²SCAN": 22.0}}], "electron_capture": {"reaction": "B_Al–Ge_Al(0) + e⁻ → B_Al–Ge_Al(-1)", "centre": "neutral", "energy_released_eV": {"HSE06": 0.96, "DD-r²SCAN": 1.53, "HISS": 1.59, "r²SCAN": 0.83}, "barrier_on_the_curves_eV": {"HSE06": 0.01, "DD-r²SCAN": 0.02, "HISS": 0.01, "r²SCAN": 0.01}, "Marcus's_barrier_eV": {"HSE06": 0.01, "DD-r²SCAN": 0.0, "HISS": 0.0, "r²SCAN": 0.01}, "emitted_light_eV": {"DD-r²SCAN": 0.2, "HISS": 0.15}, "absorbed_light_that_frees_the_carrier_eV": {"HSE06": 2.1, "DD-r²SCAN": 3.03, "HISS": 3.13, "r²SCAN": 1.94}, "direct_multiphonon_cross_section_at_300_K_cm²": {"HSE06": 6.8e-14, "r²SCAN": 4.9e-14}, "in_HSE06": {"coupling_eV_per_u½Å": 0.12, "coupling_taken_at": "B_Al–Ge_Al(-1)", "Sommerfeld_factor_at_300_K": 1.0, "coefficient_at_300_K_cm³_per_s": 1.4e-06, "cross_section_cm²": {"150 K": 1.1e-13, "450 K": 4.9e-14}, "its_activation_energy_near_300_K_eV": -0.02}}, "hole_capture": {"reaction": "B_Al–Ge_Al(-1) + h⁺ → B_Al–Ge_Al(0)", "centre": "attractive", "energy_released_eV": {"HSE06": 4.63, "DD-r²SCAN": 5.11, "HISS": 5.03, "r²SCAN": 4.08}, "barrier_on_the_curves_eV": {"HSE06": "over 2.5", "DD-r²SCAN": "over 2.5", "HISS": "over 2.5", "r²SCAN": "over 2.5"}, "Marcus's_barrier_eV": {"HSE06": "over 2.5", "DD-r²SCAN": 2.42, "HISS": 2.11, "r²SCAN": 2.08}, "emitted_light_eV": {"HSE06": 3.49, "DD-r²SCAN": 3.61, "HISS": 3.49, "r²SCAN": 2.97}, "its_width_at_0_K_eV": {"HSE06": 0.57, "DD-r²SCAN": 0.5, "HISS": 0.5, "r²SCAN": 0.57}, "absorbed_light_that_frees_the_carrier_eV": {"DD-r²SCAN": 6.44, "HISS": 6.47}, "doubts_on_the_cross_section": "In HSE06 the capture releases over three times its relaxation energy, where one vibration gives far too little, and other routes usually take over. An attractive centre often captures much faster through its hydrogen-like states.", "direct_multiphonon_cross_section_at_300_K_cm²": {"HSE06": "under 1e-24", "r²SCAN": "under 1e-24"}, "in_HSE06": {"coupling_eV_per_u½Å": 0.021, "coupling_taken_at": "B_Al–Ge_Al(0)", "Sommerfeld_factor_at_300_K": 16.0}}, "agreement_between_methods": {"the_level_lies": {"in the gap's upper half": "HSE06, DD-r²SCAN, HISS and r²SCAN"}, "the_lower_barrier_on_the_curves_is": {"the electron's": "HSE06, DD-r²SCAN, HISS and r²SCAN"}, "the_electron's_capture_is": {"not inverted": "HSE06 and r²SCAN", "inverted": "DD-r²SCAN and HISS"}, "the_hole's_capture_is": {"inverted": "HSE06, DD-r²SCAN, HISS and r²SCAN"}, "range_of_λ_among_the_hybrids_as_percent_of_its_mean": 27}, "atoms_in_HSE06": {"orbital_that_takes_the_carrier": "By Löwdin's projections at x = 0.5 and one k-point, which can make like atoms differ, it has 30% on Ge1 (mostly s), 24% on N1 (mostly p), 14% on N7 (mostly p) and 6% on N5 (mostly p), and 2% on the half of the atoms that is furthest from the defect.", "bonds_and_near_distances_that_change_most_Å_from_0_to_-1": ["N1–Ge1 2.080 → 2.400", "N4–B1 1.691 → 1.807", "N6–Ge1 1.948 → 2.045", "Al1–N1 1.931 → 1.837", "N1–B1 1.580 → 1.486", "Ge1–N5 1.946 → 2.030"], "columns": "atom | place at x = 0, in Å from the defect's middle | move to x = 1, in Å | moments at x = 0 and 1, in μB | Bader charges likewise", "nearest_atoms": ["Ge1 | 1.57 -0.08 0.00 | 0.06 -0.12 0.05 | 0.27 0.00 | 1.53 1.04", "B1 | -1.57 0.08 0.00 | -0.06 -0.05 -0.10 | 0.02 0.00 | 2.18 2.18", "N1 | -0.33 -0.71 -0.58 | -0.24 -0.09 -0.16 | 0.20 0.00 | -2.16 -2.32", "N2 | -2.92 -0.71 -0.53 | -0.10 0.01 0.01 | 0.02 0.00 | -2.39 -2.41", "N3 | -1.52 1.67 -0.53 | -0.02 0.00 -0.02 | 0.00 0.00 | -2.39 -2.39", "N4 | -1.51 0.08 1.69 | 0.01 -0.01 0.01 | 0.00 0.00 | -2.39 -2.36", "N5 | 1.62 0.10 1.94 | 0.05 0.03 0.12 | 0.06 0.00 | -2.24 -2.29", "N6 | 1.62 1.78 -0.58 | 0.01 -0.03 0.02 | 0.00 0.00 | -2.24 -2.26", "N7 | 3.33 -0.83 -0.65 | 0.09 -0.01 -0.03 | 0.16 0.00 | -2.24 -2.30", "Al1 | -0.01 -0.80 -2.48 | -0.05 0.00 -0.02 | 0.01 0.00 | 2.48 2.48"]}, "curves_in_HSE06": {"columns": "x | Q in u½Å | the cell's energy in eV above its own minimum, of B_Al–Ge_Al(0) | of B_Al–Ge_Al(-1). Brackets mark a point that the curve leaves out, as one charge's electrons are changing their state there or before it, and a dash one that wasn't obtained.", "points": ["-1.51 | -3.19 | 2.662 | –", "-1.13 | -2.39 | 1.416 | (3.123)", "-0.75 | -1.60 | 0.610 | (2.282)", "-0.38 | -0.80 | 0.148 | 1.557", "0.00 | 0.00 | 0.000 | 0.895", "0.25 | 0.53 | 0.062 | 0.523", "0.50 | 1.06 | 0.246 | 0.239", "0.75 | 1.59 | 0.542 | 0.061", "1.00 | 2.12 | 0.946 | 0.000", "1.38 | 2.92 | 1.752 | 0.143", "1.78 | 3.77 | 2.826 | 0.598", "2.20 | 4.65 | 4.179 | 1.393", "2.64 | 5.59 | 5.876 | 2.589"]}, "host_crystal": {"primitive_cell_Å": ["3.1071 0.0000 0.0000", "-1.5536 2.6908 0.0000", "0.0000 0.0000 4.9789"], "supercell_matrix": [[-4, 0, 0], [1, -2, 2], [2, 5, 0]], "nearest_image_Å": 12.4, "means_over_directions_in_r²SCAN": {"optical_permittivity": 4.24, "static_permittivity": 8.23, "mean_longitudinal_optical_phonon_meV": 113}, "masses_of_one_band_and_valley_in_HSE06": {"electron": {"density_of_states": 0.3, "harmonic_mean": 0.3}, "hole": {"density_of_states": 1.6, "harmonic_mean": 0.64}}}, "notes_on_the_results": {"notes_with_values_in_HSE06_unless_they_name_another_method": ["B_Al–Ge_Al(0) is never the lowest charge (a negative U), by at least 0.43 eV: +1 and -1 are equal at 4.46 eV from the valence band's edge.", "This B_Al–Ge_Al(-1) lies 0.60 eV above the lowest that was found at that charge, and so is metastable. The level between the two charges' lowest states is at 4.04 eV from the valence band's edge.", "In DD-r²SCAN and HISS an atom ended over 0.25 Å from its start, so the values are for another structure than HSE06's."]}, "run_times": ["HSE06 relaxation and search for lower electronic states in our DFT code, 4 runs (160 atoms): 19 to 24 s each on one H100.", "HSE06 in our DFT code: both charges' relaxations, the points of both curves, and the searches for lower electronic states (160 atoms): 116 s on one H100.", "HSE06 relaxation of the perfect supercell, and band edges in the primitive cell, in our DFT code (160 atoms): 16 s on one H200.", "HSE06 electron–phonon couplings with the band edges in our DFT code (160 atoms): 81 s on one H100.", "DD-r²SCAN in our DFT code: both charges' relaxations, the points of both curves, and the searches for lower electronic states (160 atoms): 164 s on one H100.", "DD-r²SCAN relaxation of the perfect supercell, and band edges in the primitive cell, in our DFT code (160 atoms): 17 s on one H200.", "HISS in our DFT code: both charges' relaxations, the points of both curves, and the searches for lower electronic states (160 atoms): 247 s on one H100.", "HISS relaxation of the perfect supercell, and band edges in the primitive cell, in our DFT code (160 atoms): 34 s on one H200.", "r²SCAN in our DFT code: both charges' relaxations, the points of both curves, and the searches for lower electronic states (160 atoms): 643 s on 32 vCPUs (AMD EPYC 9755).", "r²SCAN relaxation of the perfect supercell, and band edges in the primitive cell, in our DFT code (160 atoms): 12 s on one H200."]}